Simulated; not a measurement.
{"formula": "C14H18Br2N2Pd", "space_group": "P-1", "property": "effective masses", "method": {"name": "r²SCAN+rVV10 without spin–orbit coupling or phonons, as the bare bands' conductivity masses, averaged over each edge's carriers at 300 K", "program": "The DFT code and BoltzTraP2 26.3.1"}, "notes": ["A carrier's mass is the harmonic mean over directions.", "The distance to the next band is the least at one k-point, among the states within 0.1 eV of the edge.", "A density-of-states mass gives the effective density of states at 300 K, and can lie under the conductivity mass where a band isn't parabolic.", "Values are capped at 50 mₑ. A heavier mass is only rough, and the interpolation's noise can make it far too light.", "Coordinates of k are in the reciprocal axes of the conventional cell.", "The remaining notes are on the crystal's structure and ground state.", "In a crystal of molecules, the gap in r²SCAN+rVV10 was typically 35 to 45% narrower than by G₀W₀ in our tests."], "caution": "Some of these results are doubtful; see the notes after them.", "values": {"electron_mass_mₑ": 14, "electron_masses_by_direction_mₑ": {"along [111]": 7.2, "at 14° from [1−1−1]": 15, "at 11° from [1−11]": "over 50"}, "electron_density_of_states_mass_mₑ": 12, "effective_density_of_conduction_states_at_300_K_per_cm3": 1e+21, "conduction_bottom_at": "zone-boundary point k = (0, 0.5, 0)", "distance_to_the_next_conduction_band_eV": 0.55, "hole_mass_mₑ": 8.0, "hole_masses_by_direction_mₑ": {"at 5° from a": 3.5, "at 25° from [101]": 12, "normal to the ac plane": "over 50"}, "hole_density_of_states_mass_mₑ": 8.3, "effective_density_of_valence_states_at_300_K_per_cm3": 6e+20, "valence_top_at": "zone-boundary point k = (0.5, 0.5, −0.5)", "distance_to_the_next_valence_band_eV": 0.17}, "structure": {"cell": {"a": 7.48, "b": 7.888, "c": 7.794, "alpha": 112.85, "beta": 114.56, "gamma": 94.99}, "sites": [["N", "2i", 0.1104, 0.267, 0.2547], ["H", "2i", 0.0446, 0.7054, 0.3774], ["H", "2i", 0.1275, 0.7098, 0.1075], ["H", "2i", 0.2047, 0.5167, 0.9723], ["H", "2i", 0.2372, 0.0331, 0.4449], ["H", "2i", 0.2845, 0.7501, 1.0015], ["H", "2i", 0.3479, 0.78, 0.7245], ["H", "2i", 0.3882, 0.071, 0.3314], ["H", "2i", 0.4882, 0.5145, 0.7632], ["H", "2i", 0.4908, 0.1942, 0.6127], ["Pd", "1a", 0, 0, 0], ["C", "2i", 0.0285, 0.408, 0.232], ["C", "2i", 0.114, 0.5949, 0.3993], ["C", "2i", 0.1577, 0.6443, 0.9744], ["C", "2i", 0.2709, 0.3031, 0.4426], ["C", "2i", 0.2808, 0.6353, 0.592], ["C", "2i", 0.3522, 0.1412, 0.4594], ["C", "2i", 0.358, 0.4873, 0.6142], ["Br", "2i", 0.2172, 0.1107, 0.8748]], "relaxed_in": "r²SCAN+rVV10", "starting_structure": "a measured one from the Crystallography Open Database"}, "ground_state": {"method": "r²SCAN+rVV10", "program": "dft", "energy_above_hull_meV_per_atom": 140, "magnetic_order": "none"}, "notes_on_the_results": {"notes": ["Electrons, whose edge lies at the zone-boundary point k = (0, 0.5, 0): 7.18 mₑ along [111], 14.6 at 14° from [1−1−1] and 130 at 11° from [1−11], with a harmonic mean of 13.9. Their density-of-states mass, with all bands and valleys, is 11.7 mₑ. At the edge's own wavevector, the next band lies 0.98 eV higher. Among the states within 0.1 eV of the edge, that vertical distance falls to about 0.55 eV.", "Holes, whose edge lies at the zone-boundary point k = (0.5, 0.5, −0.5): 3.49 mₑ at 5° from a, 11.6 at 25° from [101] and 540 normal to the ac plane, with a harmonic mean of 8.01. Their density-of-states mass, with all bands and valleys, is 8.26 mₑ. At the edge's own wavevector, the next band lies 0.30 eV lower. Among the states within 0.1 eV of the edge, that vertical distance falls to about 0.17 eV.", "HSE06 puts the conduction bottom near k = (0.02, 0.32, 0.15), so the electrons' masses may differ from these."], "on_the_method": {"known_error": "We have no test on crystals of molecules or on bands as narrow as its electrons' and holes', whose masses depend strongly on the functional, and whose real carriers often hop as small polarons."}}, "run_times": {"this_property": ["r²SCAN+rVV10 single point with band energies, 5 runs (37 atoms, 3×3×3 k-mesh): from 6 s (bands at 1 k-point) to 29 s (bands at 320 k-points) on 16 vCPUs (AMD EPYC), summing to 81 s.", "BoltzTraP2, band interpolation and Boltzmann transport (37 atoms, 4 bands, 347 irreducible k-points): 4 s on 4 vCPUs (AMD EPYC).", "Together these used 22 vCPU-minutes."]}}